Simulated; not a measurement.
{"formula": "Ca2AlVO6", "space_group": "C2/m", "property": "orbital make-up of the electronic states", "method": {"name": "r²SCAN, with Löwdin's projections of the states", "program": "our DFT code", "known_error": "In our tests on 61 crystals, our DFT code and VASP agreed within 0.05 eV on a centre and 1 point on a share nine times in ten, but another choice of orbitals often changes a share by 10 to 60% of itself, and typically moves a centre by 0.1 eV, or by 0.3 for an early metal's d and 0.7 for a metal's p."}, "notes": ["Our DFT code projects the states on free atoms' orbitals, made orthogonal by Löwdin's method, and our own script averages over energy, so counts and shares are approximate.", "A shell's centre is the mean energy of the middle 80% of its filled states, over all its element's atoms, and its marks are the means around their 10% and 90% points. Its count includes its share of the bonds, so a formally empty shell has one too.", "What a shell has below the lowest energy that is counted, as in the 2s bands of N, O and F, is left out, so its count can be short.", "Energies are from the valence-band top, and states are counted down to −12 eV. A shell may have gaps between its marks, so its centre is a mean and needn't be a level. Weight in a distant band can pull a mark far out, and the centre too.", "The shares of the highest filled and the lowest empty state are means over any states that are degenerate with them. Those within 0.3 eV can differ, since a flatter band nearby can outweigh that state.", "The rest of the states lies in shells that aren't named, such as most elements' outer s, or in no orbital, as between the atoms. Most metals' empty p shells aren't projected on, so their neighbours' counts and shares take in part of that weight.", "The empty d shell of Ca is projected on for the shares, and not for the counts.", "The d shell of Ca is wide enough to take in part of the neighbours' states, so its weight in the filled states can be too high.", "The remaining notes are on the crystal's structure and ground state.", "The gap in r²SCAN is typically 20 to 30% too narrow, by our tests."], "values": {"filled_shells": {"Al 3p": {"electrons_per_atom": 0.6, "centre_eV": -4.28, "lower_mark_eV": -5.1, "upper_mark_eV": -1.8}, "V 3d": {"electrons_per_atom": 2.9, "centre_eV": -4.04, "lower_mark_eV": -5.4, "upper_mark_eV": -2.1}, "O 2p": {"electrons_per_atom": 5.1, "centre_eV": -2.53, "lower_mark_eV": -5.0, "upper_mark_eV": -0.6}}, "shares_within_0.3_eV_of_the_valence_band_top_percent": {"O 2p": 95, "Ca 3d": 3, "V 3d": 1, "the rest": 1}, "shares_within_0.3_eV_of_the_conduction_band_bottom_percent": {"V 3d": 75, "O 2p": 19, "Ca 3d": 3, "the rest": 3}, "shares_of_the_highest_filled_state_percent": {"O 2p": 97, "Ca 3d": 3}, "shares_of_the_lowest_empty_state_percent": {"V 3d": 81, "O 2p": 12, "Ca 3d": 3, "the rest": 4}}, "structure": {"cell": {"a": 9.081, "b": 5.256, "c": 5.283, "beta": 125.52}, "sites": [["Ca", "4i", 0.2503, 0, 0.7447], ["Al", "2a", 0, 0, 0], ["V", "2d", 0, 0.5, 0.5], ["O", "4i", 0.2517, 0, 0.1882], ["O", "8j", 0.0335, 0.2509, 0.2851]], "relaxed_in": "r²SCAN", "starting_structure": "a calculated one from the Alexandria database"}, "ground_state": {"method": "r²SCAN", "program": "our DFT code", "energy_above_hull_meV_per_atom": 49, "magnetic_order": "none"}, "run_times": {"this_property": ["Our DFT code, r²SCAN single point with density of states, 2 runs (10 atoms, 7×7×7 k-mesh, 15×15×15 k-mesh for the density of states): 23 to 25 s each on 16 vCPUs (AMD EPYC).", "Of these, the runs added for the analysis of the shells (methods run: r²SCAN) used 6.1 vCPU-minutes.", "Of these, the runs added for the analysis of the band edges (methods run: r²SCAN) used 6.7 vCPU-minutes.", "A calculation may also rest on runs that weren't added for it."]}}